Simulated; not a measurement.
{"fragment": "CH3CHO", "formula": "C2H4O", "face": "Ni(111)", "about": "Part of a network of reactions for the thermal atomic layer deposition of Ni on itself. The slab was cut from the crystal at rev-vdW-DF2's lattice (a = 3.497 Å), and is 6.1 Å thick, with its lowest 50% of atoms held. It's a magnet in rev-vdW-DF2, with up to 0.7 μB on an atom, and the learned potentials that proposed its structures take no spin. In rev-vdW-DF2's tests of this slab with Cl, CO and an adatom, a finer k-mesh than the energies' moved an energy of adsorption by up to 0.01 eV (0.8%), a wider cell (where the site was the same) by 0.007 eV (0.4%), and more held layers by 0.01 eV (0.6%), where the percentages are of those energies' mean size. r²SCAN+rVV10 makes the clean slab a stronger magnet than rev-vdW-DF2 does (0.81 μB an atom against 0.65), and can stand apart on it: counted from CH₄ and H₂, it puts a C atom 0.48 eV higher, against at most 0.13 on the pure metals without spin.", "method": "Plane-wave PAW DFT. rev-vdW-DF2 made the structures and vibrations, from starts that learned potentials proposed, and r²SCAN+rVV10, optB88-vdW and RPBE are single points on those structures. optB88-vdW is close kin to rev-vdW-DF2, so their agreement shows little, and RPBE has no dispersion, so it binds large fragments too weakly. A star marks what is adsorbed. Each fragment is alone in its cell on a clean face, where a film that grows is crowded and rough. Energies are electronic, with no zero-point energy unless they say so. The slab is Ni64, with its lowest 32 atoms held, in a cell of 0.85 nm² by 22.5 Å, with a dipole correction. Its k-mesh is 2×2 shifted for structures and 3×3 shifted for energies, which are extrapolated from a Gaussian smearing of 0.2 eV. Each energy had a search for lower electronic states. rev-vdW-DF2's also tested for a magnet, and the other methods have spin only where it found one. Free molecules and solids were relaxed in rev-vdW-DF2 too, in cells and meshes of their own, and each method has one cutoff for them and the slab. Atoms count as bonded within 1.22 times the sum of their covalent radii plus 0.1 Å, and hollows of different stacking aren't told apart. Wavenumbers are with the slab held still, so by the reduced mass the stretch of a bond to one of its atoms is too low, by up to about half where that atom is much the lighter.", "search": "The learned potential PET-MAD relaxed 112 starts, which were made by docking it at random sites. It then tried 64 changes to the lowest. Another learned potential relaxed 144 more starts. DFT relaxed 5 of the proposed structures.", "known_errors": ["Against 9 binding energies of H, O and small molecules on Ru, Rh and Ir, derived from measurements, the mean absolute error was 0.33 eV (29% of the mean size) in rev-vdW-DF2, 0.49 (43%) in r²SCAN+rVV10, 0.33 (29%) in optB88-vdW and 0.29 (25%) in RPBE. In rev-vdW-DF2, all of them were too strong. RPBE's error is mostly that of NH₃ and two alkanes, which it binds too weakly or not at all. In rev-vdW-DF2, 7 differences between them of over 0.2 eV (0.61 on average) were 25% off, and 100% had the right sign. So rev-vdW-DF2 missed our pass mark (0.2 eV and 25%, with differences under 50% off and 85% right in sign). Trends between faces are barely tested. No measured case had a halogen, a precursor or a large ligand, or was on Mo or a compound.", "A random 75 early fragments were searched again, about three times as hard and from another seed. In rev-vdW-DF2 that found a state over 0.1 eV lower (3% of a mean formation energy) in 6 of them, by at most 0.8 eV. The larger ones among them had had about 50 to 65 starts on PET-MAD, where later ones have 112."], "adsorption_energy_eV": {"reaction": "CH3CHO(g) → CH3CHO*", "rev-vdW-DF2": -0.87, "r²SCAN+rVV10": -1.16, "optB88-vdW": -0.9, "RPBE": 0.13, "range": "1.29 eV, 169% of their mean size (0.29 eV without RPBE)", "signs": "differ, but only by RPBE's"}, "formation_energy_eV": {"reaction": "2 CH4(g) + H2O(g) → CH3CHO* + 3 H2(g)", "rev-vdW-DF2": 1.68, "r²SCAN+rVV10": 1.71, "optB88-vdW": 1.59, "RPBE": 2.83, "range": "1.24 eV, 64% of their mean size (0.12 eV without RPBE)", "signs": "agree"}, "desorption": {"about": "Whole, by detailed balance with an ideal gas, assuming that every collision sticks with no barrier, on 15 sites a nm². It may react sooner. The adsorbate's atoms vibrate harmonically on a rigid slab, with imaginary modes and those under 50 cm⁻¹ raised to that, which understates the entropy of what is loosely bound.", "°C": [200, 300, 400], "rev-vdW-DF2_zero_point_change_on_adsorbing_eV": 0.04, "free_energy_of_adsorption_at_10_Pa_eV": {"rev-vdW-DF2": [0.47, 0.74, 1.01], "r²SCAN+rVV10": [0.18, 0.45, 0.72], "optB88-vdW": [0.44, 0.71, 0.98]}, "log10_rate_constant_per_s": {"rev-vdW-DF2": [9.1, 10.5, 11.5], "r²SCAN+rVV10": [6.0, 8.0, 9.4], "optB88-vdW": [8.8, 10.3, 11.4], "range": [3.1, 2.5, 2.1]}, "unbound_at_this_structure_or_too_weakly_bound_for_a_rate_in": ["RPBE"]}, "in_rev-vdW-DF2": {"bonded": "C to 1 Ni; O to 2 Ni", "bonds_to_the_slab_Å": {"C5–Ni(s)": [1.97], "O7–Ni(s)": [1.98, 1.98]}, "own_bonds_Å": {"C1–H2": 1.11, "C1–H3": 1.1, "C1–H4": 1.1, "C1–C5": 1.51, "C5–H6": 1.1, "C5–O7": 1.38}, "bader_charge_e": -0.46, "bader_charges_e": {"C1": 0.02, "H2": 0.02, "H3": 0.01, "H4": 0.02, "C5": 0.43, "H6": 0.04, "O7": -1.0}, "work_function_eV": {"clean": 5.33, "with_it": 4.78}, "d_band_centre_of_the_bonded_atoms_when_clean_eV": -1.46, "moment_of_the_cell_μB": {"clean": 41.45, "with_it": 40.91}, "largest_move_of_a_slab_atom_Å": 0.11, "wavenumbers_cm-1": "91 120 180 211 220 323 409 495 780 869 994 1072 1112 1304 1339 1398 1410 2887 2908 2940 3018", "poses_and_their_eV_above_it_on_the_structures_mesh": [["C to 1 Ni; O to 2 Ni", 0.0], ["C to 1 Ni; O to 2 Ni", 0.03], ["C to 2 Ni; H to 1 Ni; O to 2 Ni", 0.16], ["C to 2 Ni; H to 1 Ni; O to 1 Ni", 0.21]], "structure_Å": "C1 0.00 0.00 2.84; H2 -0.08 0.51 3.81; H3 0.98 0.26 2.40; H4 -0.04 -1.09 3.00; C5 -1.15 0.44 1.96; H6 -2.14 0.13 2.34; O7 -1.13 1.76 1.59; Ni(s) -1.12 -0.17 0.09; Ni(s) -2.37 2.08 0.08; Ni(s) 0.13 2.07 0.09"}, "run_times": ["a search for a fragment's poses with the learned potential PET-MAD (71 atoms): 498 s on 16 vCPUs (AMD EPYC).", "relaxations with a learned potential, and not DFT (71 atoms): 24 s on one shared H100.", "rev-vdW-DF2 relaxation of a slab, 6 runs (64 to 71 atoms): 78 to 498 s each on 16 vCPUs (AMD EPYC, Intel Xeon).", "rev-vdW-DF2 single point on a slab, with a search for lower electronic states, 3 runs (64 to 71 atoms): 145 to 168 s each on 16 vCPUs (AMD EPYC, Intel Xeon).", "r²SCAN+rVV10 single point on a slab, with a search for lower electronic states, 2 runs (64 to 71 atoms): 550 to 563 s each on 16 vCPUs (AMD EPYC, Intel Xeon).", "optB88-vdW single point on a slab, with a search for lower electronic states, 2 runs (64 to 71 atoms): 158 to 215 s each on 16 vCPUs (AMD EPYC).", "RPBE single point on a slab, with a search for lower electronic states, 2 runs (64 to 71 atoms): 181 to 316 s each on 16 vCPUs (AMD EPYC, Intel Xeon).", "rev-vdW-DF2 force constants of an adsorbate by finite differences in the DFT code, 2 runs (71 atoms): 334 to 887 s each on 16 vCPUs (AMD EPYC, Intel Xeon)."]}